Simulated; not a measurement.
{"formula": "BaHgO2", "space_group": "R-3m", "property": "phonon spectrum", "method": {"name": "harmonic phonons by finite displacements in r²SCAN", "program": "The DFT code for the forces and phonopy 4.13 for the interpolation, with our own scripts for the force constants and sums", "known_error": "In our tests of r²SCAN on insulators without moments, the highest optical frequency at Γ, without any longitudinal shift, was typically 1.3% from the measured one (91 crystals) and the entropy at 298 K 1.2% (62), with nine in ten within about 6 and 4%, but one soft polar mode was 30% too low."}, "notes": ["The force constants are from frozen waves at 8 distinct wavevectors, on a superlattice that is at least 16 Å across.", "The LO–TO splitting is from Born charges and ε∞ found by perturbation theory with r²SCAN.", "The optical frequencies at Γ are without the shift of the longitudinal modes.", "The sums over the modes are given whether or not the crystal survives to each temperature, and leave out anharmonicity and thermal expansion.", "An instability between the calculated wavevectors could be missed, as could a weak one to a uniform strain.", "The Debye temperature is that of a Debye spectrum with the same mean frequency, and can lie far from the usual one, which rests on the sound waves.", "The dispersion's lines are in the reciprocal axes of the conventional cell, and run from Γ up to the wave that doubles the primitive cell. A point with * is interpolated, which is least sure for the lowest branches, and can make a real mode imaginary. At ζ = 0 the longitudinal modes have their shift for that direction.", "Wavevectors q are in the reciprocal axes of the conventional cell.", "The values leave out spin–orbit coupling.", "The remaining notes are on the crystal's structure and ground state.", "The gap in r²SCAN is typically 20 to 30% too narrow, by our tests."], "caution": "The crystal's structure or ground state is in some doubt; see the notes after the results.", "structure": {"cell": {"a": 4.125, "c": 19.403}, "sites": [["Ba", "3a", 0, 0, 0], ["Hg", "3b", 0, 0, 0.5], ["O", "6c", 0, 0, 0.3988]], "relaxed_in": "r²SCAN", "starting_structure": "a calculated one from the Materials Project"}, "values": {"has_imaginary_modes": false, "highest_frequency_cm-1": 708, "optical_frequencies_at_gamma_cm-1": [77, 77, 128, 197, 197, 235, 235, 604, 643], "highest_longitudinal_frequency_at_gamma_cm-1": 707, "frequencies_at_zone_boundary_cm-1": {"q = (0, 0, 3/2)": [19, 19, 56, 56, 97, 124, 175, 175, 253, 253, 642, 708], "q = (0, 1/2, 1)": [26, 37, 61, 88, 88, 143, 201, 239, 256, 294, 615, 620], "q = (1/2, 0, 1/2)": [54, 58, 68, 74, 80, 146, 181, 203, 256, 324, 615, 627]}, "dispersion_cm-1": {"(ζ, 0, 0)": {"ζ = 0": [0, 0, 0, 77, 87, 128, 197, 197, 235, 325, 604, 643], "ζ = 3/8*": [39, 44, 59, 79, 97, 138, 188, 207, 249, 324, 612, 626], "ζ = 3/4": [42, 50, 56, 74, 102, 110, 180, 222, 253, 285, 624, 656], "ζ = 9/8*": [26, 41, 62, 69, 78, 127, 182, 209, 248, 254, 635, 686], "ζ = 3/2": [26, 37, 61, 88, 88, 143, 201, 239, 256, 294, 615, 620]}, "(ζ, ζ, 0)": {"ζ = 0": [0, 0, 0, 77, 87, 128, 197, 197, 235, 325, 604, 643], "ζ = 1/6*": [28, 46, 54, 83, 109, 117, 200, 201, 244, 324, 611, 627], "ζ = 1/4": [36, 57, 61, 86, 105, 132, 197, 213, 251, 319, 617, 618], "ζ = 1/3*": [38, 56, 70, 76, 122, 125, 194, 232, 257, 306, 614, 620], "ζ = 1/2": [26, 37, 61, 88, 88, 143, 201, 239, 256, 294, 615, 620]}, "(0, 0, ζ)": {"ζ = 0": [0, 0, 0, 77, 77, 157, 197, 197, 235, 235, 643, 707], "ζ = 3/8*": [4, 4, 31, 74, 74, 154, 193, 193, 238, 238, 643, 707], "ζ = 3/4*": [10, 10, 59, 68, 68, 145, 184, 184, 245, 245, 643, 707], "ζ = 9/8*": [16, 16, 60, 60, 84, 133, 177, 177, 251, 251, 642, 708], "ζ = 3/2": [19, 19, 56, 56, 97, 124, 175, 175, 253, 253, 642, 708]}}, "density_of_states": {"bin_width_cm-1": 40, "percent_of_modes": [8, 22, 14, 6, 9, 7, 11, 6, 1, 0, 0, 0, 0, 0, 0, 14, 2, 0]}, "mean_frequency_cm-1": 222, "mean_frequency_by_element_cm-1": {"Ba": 98, "Hg": 86, "O": 352}, "debye_temperature_of_the_mean_frequency_K": 426, "widest_gap_cm-1": 279, "branch_groups": [{"branches": 6, "range_cm-1": [0, 157], "kinetic_energy_percent": {"Ba": 48, "Hg": 47}}, {"branches": 4, "range_cm-1": [175, 325], "kinetic_energy_percent": {"O": 95}}, {"branches": 2, "range_cm-1": [604, 708], "kinetic_energy_percent": {"O": 94}}], "zero_point_energy_meV_per_atom": 41.3, "vibrational_free_energy_meV_per_atom": {"50 K": 40, "100 K": 34, "200 K": 12, "298 K": -19, "600 K": -157, "1000 K": -397}, "vibrational_entropy_J_per_K_mol_atoms": {"50 K": 6.7, "100 K": 14.9, "200 K": 26.8, "298 K": 35.1, "600 K": 51.2, "1000 K": 63.6}, "isochoric_heat_capacity_J_per_K_mol_atoms": {"50 K": 9.1, "100 K": 14.6, "200 K": 19.6, "298 K": 21.8, "600 K": 24.0, "1000 K": 24.6}, "isochoric_specific_heat_at_298_K_J_per_g_K": 0.235, "mean_on_site_force_constant_N_per_m": {"Ba": 93, "Hg": 252, "O": 152}, "rms_displacement_along_one_axis_at_298_K_Å": {"Ba": 0.118, "Hg": 0.129, "O": 0.136}, "rms_displacement_along_one_axis_at_0_K_Å": {"Ba": 0.04, "Hg": 0.04, "O": 0.067}, "rms_displacement_by_axis_at_298_K_Å": {"Ba": {"c": 0.123, "perpendicular to c": 0.116}, "Hg": {"c": 0.101, "perpendicular to c": 0.141}, "O": {"c": 0.106, "perpendicular to c": 0.149}}}, "ground_state": {"method": "r²SCAN", "program": "dft", "energy_above_hull_meV_per_atom": 0, "magnetic_order": "none"}, "notes_on_the_results": {"notes": ["The zone's boundary is listed only where a wave doubles the cell. The softest mode there has 80% of its kinetic energy on Ba and 20% on O, and moves the atoms mostly perpendicular to c.", "The remaining notes are on the crystal's structure and ground state.", "Only estimates put some other structures of this formula higher, so one may still be lower. They rest partly on a stored DFT result in the DFT code's r²SCAN+rVV10, shifted by a fit to the scale of the DFT code's r²SCAN, and partly on structures that a learned potential relaxed, and DFT didn't."]}, "run_times": {"this_property": ["r²SCAN single point, 19 runs: from 10 s (4 atoms, 256 k-points) to 31 s (8 atoms, 128 k-points) on 4 vCPUs (AMD EPYC), summing to 6.4 min.", "r²SCAN single point, 15 runs (16 atoms, 64 k-points): 10 to 18 s each on 16 vCPUs (AMD EPYC), summing to 3.5 min.", "r²SCAN DFPT permittivity and Born charges with their ground state (4 atoms, 108 k-points, further k-points of its own for the field's response): 13 s on 4 vCPUs (AMD EPYC).", "phonopy, phonon spectrum and thermal properties from given force constants (4 atoms): 2 s on 4 vCPUs (Intel Xeon).", "phonopy, phonon density of states from given force constants (4 atoms): 1 s on 4 vCPUs (Intel Xeon).", "phonopy, phonon dispersion from given force constants (4 atoms): 1 s on 4 vCPUs (Intel Xeon).", "Together these used 83 vCPU-minutes."]}}